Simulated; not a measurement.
{"formula": "Sr2MnRh3Sb4", "space_group": "P-4m2", "property": "electric field gradients and quadrupole couplings", "method": {"name": "r²SCAN", "program": "dft", "known_error": "In our tests on 74 crystals, none a known magnet or with a U, 83 quadrupole couplings lay typically 10% from the measured ones, but small ones can be far off, and in four salts with nearly degenerate d orbitals Fe's Mössbauer splittings were mostly 1.6 to 3 times too large."}, "notes": ["The gradients are for atoms at rest. Vzz is the tensor's principal value of largest size. A coupling is the size of eQVzz/h, for the isotope's tabulated quadrupole moment Q (Stone, IAEA, INDC(NDS)-0833, 2021). A site's number counts its element's sites in the structure's order.", "Spin–orbit coupling is left out, which can move the gradients at and beside Sb. In our tests it moved some heavy elements' by next to nothing, and Bi's in Bi₂Se₃ by over half.", "The gradients are those of the magnetic state, whose order, uneven filling of the orbitals or slight distortion can give a site a gradient or an asymmetry that the structure's symmetry forbids. Where it makes a site's atoms differ, the largest is given. An NQR line leaves out the hyperfine field of that order, which would split it.", "The remaining notes are on the crystal's structure and ground state.", "r²SCAN can give a metal moments that are too large, or that the real one lacks, and can choose the wrong order."], "caution": "Some of these results are doubtful; see the notes after them.", "structure": {"cell": {"a": 4.592, "c": 10.77}, "sites": [["Sr", "2g", 0, 0.5, 0.2518], ["Mn", "1a", 0, 0, 0], ["Rh", "1b", 0.5, 0.5, 0], ["Rh", "2g", 0, 0.5, 0.6178], ["Sb", "1c", 0.5, 0.5, 0.5], ["Sb", "1d", 0, 0, 0.5], ["Sb", "2g", 0, 0.5, 0.8651]], "relaxed_in": "r²SCAN", "starting_structure": "a calculated one from the Alexandria database"}, "values": {"sites": {"Sr": {"Vzz_1e21_V_per_m2": 1.18, "asymmetry": 0.9, "isotope": "87Sr", "quadrupole_coupling_size_MHz": 8.72, "highest_NQR_line_MHz": 1.35}, "Mn": {"Vzz_1e21_V_per_m2": 1.4, "asymmetry": 0.0, "isotope": "55Mn", "quadrupole_coupling_size_MHz": 11.1, "highest_NQR_line_MHz": 3.34}, "Rh1": {"Vzz_1e21_V_per_m2": 0.05, "asymmetry": 0.0}, "Rh2": {"Vzz_1e21_V_per_m2": -4.96, "asymmetry": 0.21}, "Sb1": {"Vzz_1e21_V_per_m2": -16.5, "asymmetry": 0.0, "Vzz_axis": "along c", "isotope": "121Sb", "quadrupole_coupling_size_MHz": 217, "highest_NQR_line_MHz": 65.1}, "Sb2": {"Vzz_1e21_V_per_m2": -18.3, "asymmetry": 0.0, "Vzz_axis": "along c", "isotope": "121Sb", "quadrupole_coupling_size_MHz": 241, "highest_NQR_line_MHz": 72.2}, "Sb3": {"Vzz_1e21_V_per_m2": -6.07, "asymmetry": 0.07, "Vzz_axis": "at right angles to c", "isotope": "121Sb", "quadrupole_coupling_size_MHz": 79.7, "highest_NQR_line_MHz": 23.9}}}, "ground_state": {"method": "r²SCAN", "program": "dft", "energy_above_hull_meV_per_atom": 54, "magnetic_order": "antiferromagnetic"}, "notes_on_the_results": {"notes": ["By Löwdin's projections, Sb1's p orbital along the axis of Vzz holds 1.25 electrons, and the two across it 1.03 each on average; Sb2's p orbital along the axis of Vzz holds 1.25 electrons, and the two across it 1.02 each on average; Sb3's p orbital along the axis of Vzz holds 1.32 electrons, and the two across it 1.21 each on average. These counts move charge from anions to cations, so they compare only between sites with like neighbours, and to about 0.03 electron. In our tests such counts followed large changes of a gradient, but not always those of about 10%.", "At Sr, Mn, Rh1 and Rh2, a coarser mesh of k-points may change the gradient by up to a quarter, or by 0.04 × 10²¹ V/m² where it is small.", "Where the asymmetry is near 1, Vzz's sign and axis say little."]}, "run_times": {"this_property": ["r²SCAN single point with electric field gradients, 2 runs (20 atoms, spin-polarised): 67 s (256 k-points) and 1.9 min (392 k-points) on 16 vCPUs (AMD EPYC).", "r²SCAN single point (20 atoms, 256 k-points, spin-polarised): 68 s on 16 vCPUs (AMD EPYC).", "Together these used 66 vCPU-minutes."]}}